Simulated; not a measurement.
{"material": "amorphous SiO₂/largely crystalline HfO₂ with an oxide layer of 75% Sc and 25% Ta", "family": "dipole layers between amorphous silica and largely crystalline hafnia", "design": {"dopant": "Ta", "codopant": "Sc", "share": 75}, "added_cations_1e14_per_cm2": {"Sc": 5.44, "Ta": 1.81}, "method": "Learned potentials made this structure. NEP89 quenched the two films, and PET-MAD relaxed them, and then, with every mass set to 25 u, melted the middle of the stack at 5000 K, held it at 3200 K for 4.5 ps, cooled it to 1400 K in 9 ps and then to 100 K, and relaxed it. r²SCAN at 500 eV (PAW, Γ point, dipole correction) then relaxed it for up to 12 steps, towards 0.12 eV/Å. Atoms tagged 0 stayed where the potentials put them, and those tagged 2 moved as one body. The undoped stacks' and crystalline oxides' values were calculated beforehand in the DFT code, with the same PAW files. A threshold shift is the vacuum step of a blank, which is the same stack with a layer of HfO₂, less this stack's.", "check_against_measurements": "This method missed its check: for six elements, differences between mean shifts were 0.32 V off, where 0.25 was allowed and predicting no change gives 0.44. That supports a large change's direction, and not its size. The other quantities are unchecked. Measured with Sc alone, in other stacks: −0.05 V for a whole film of its oxide, with fixed charge taken out (Adachi et al., ECS Transactions 11(4), 157, 2007).", "limits": "There is no silicon channel, gate metal or fixed charge, and the layer was put at the interface by hand. The potentials have no explicit long-range electrostatics. PET-MAD's energies favour large dipoles more than r²SCAN's do, so it probably exaggerates differences between layers. The slab's free faces can set its gap. The melt's height is fixed by an assumed volume for each oxide, which the added thickness mostly repeats.", "note": "This is one small glass. Its step scatters from glass to glass by 0.6 to 1.2 V, depending on the layer, so only the mean of many is a prediction. A state's shares are as the DFT code divides it among the atoms, and another division would give other shares.", "zero_of_the_shifts": "The blank only adds HfO₂ to HfO₂, which should shift nothing, yet its vacuum step lies 0.26 ± 0.05 V from that of the stack with no layer, for an unknown cause. So the zero of these shifts is unsure by about that much, and those from the blank were mostly more negative than the measured ones. This layer's mean shift is negative from the blank and positive from the stack with no layer, so the calculation doesn't show which way it moves a threshold.", "threshold_shift_of_all_cells_V": {"mean": -0.131, "standard_error": 0.081, "cells": 126, "mean_from_the_stack_with_no_layer": 0.129}, "r2SCAN": {"vacuum_step_hafnia_less_silica_eV": -1.831, "slab_gap_eV": 4.212, "highest_filled_state_shares": {"O": 0.95, "Si": 0.03, "Hf": 0.0, "Ta": 0.0, "Sc": 0.02}, "lowest_empty_state_shares": {"O": 0.35, "Si": 0.0, "Hf": 0.39, "Ta": 0.06, "Sc": 0.19}, "threshold_shift_V": 0.448, "largest_force_left_eV_per_angstrom": 0.077, "dopants": {"Sc": {"effective_coordination_number": 4.72, "oxygen_bond_angstrom": 2.068, "share_of_its_oxygens_on_Si": 0.29, "share_of_its_oxygens_on_Hf": 0.62}, "Ta": {"effective_coordination_number": 5.08, "oxygen_bond_angstrom": 1.946, "share_of_its_oxygens_on_Si": 0.22, "share_of_its_oxygens_on_Hf": 0.44}}, "Si_O_Si_bridges": 43, "oxygens_on_one_Si": 10, "O_O_bonds": 0}, "structure_from_the_learned_potentials": {"cell_angstrom": [10.5, 10.5, 29.0], "elements": "O O O O O O O O Si O Si O O O Si O Si O O Si O Si O O Si Si Si O O O Si O O O Si O Si O O O Si O O O O O O O O Si Si Si Si O Si O O O O Si O O Si O Si O Si O O O Si Si Hf O O Hf Hf O O O O Hf O O O O O Hf O Hf O O O O Hf O O Hf O Hf O Hf O O O O O O Hf O O O O Hf Hf Hf O Hf O O Hf O O O Hf O Hf O O O Hf Hf O O Hf O Hf O O O Hf O Hf O O Ta O Sc Sc O O O O O O O O O Sc O Sc Ta Sc O O Sc", "tags": "0010101011011011001010000001111001010101011010001010001011110011101010112121222212122121111211212112121222112222121121221121221221221121111212111111111111111111111111", "positions_angstrom": [[5.346, 7.885, 5.545], [6.791, 5.822, 5.946], [9.115, 9.735, 17.266], [0.037, 2.566, 6.761], [3.585, 0.118, 15.831], [3.437, 4.273, 8.18], [10.154, 3.104, 11.736], [1.665, 0.792, 5.793], [2.6, 8.148, 10.484], [8.842, 1.372, 10.276], [1.586, 2.216, 6.555], [6.13, 3.039, 11.229], [8.3, 7.042, 11.304], [2.336, 8.826, 7.291], [7.73, 0.383, 9.589], [1.731, 3.464, 10.052], [7.77, 0.373, 6.394], [4.191, 5.452, 5.921], [5.48, 6.237, 15.355], [1.474, 7.513, 7.768], [6.259, 0.644, 10.213], [8.383, 5.905, 6.215], [7.542, 0.557, 7.989], [5.347, 9.317, 7.741], [9.937, 8.491, 6.005], [5.214, 8.133, 8.856], [2.143, 9.734, 5.93], [0.302, 0.705, 12.113], [6.236, 5.613, 12.096], [3.933, 8.568, 9.707], [8.602, 8.622, 11.356], [5.153, 6.782, 7.941], [8.458, 3.424, 8.08], [1.45, 9.222, 13.635], [2.932, 2.97, 8.995], [1.894, 9.536, 10.964], [5.375, 6.476, 6.344], [7.241, 5.095, 9.85], [8.534, 5.994, 7.84], [2.836, 7.301, 11.833], [9.028, 3.075, 6.582], [6.439, 0.263, 14.319], [9.921, 4.846, 9.796], [8.937, 9.77, 6.095], [1.113, 5.124, 12.036], [9.098, 7.178, 5.468], [3.725, 9.862, 5.489], [1.899, 6.135, 6.988], [8.33, 9.396, 9.944], [8.52, 4.809, 8.951], [6.922, 6.349, 10.82], [2.922, 4.879, 6.749], [5.168, 9.394, 6.113], [10.449, 7.977, 7.46], [7.821, 10.472, 13.601], [0.84, 8.941, 5.226], [6.193, 7.586, 10.05], [10.144, 8.648, 11.879], [8.982, 9.856, 14.598], [0.853, 9.704, 12.185], [6.382, 10.398, 5.68], [2.355, 1.893, 7.941], [9.097, 8.873, 15.859], [4.104, 2.222, 9.795], [9.517, 1.628, 11.733], [8.192, 1.866, 5.886], [5.222, 1.719, 10.877], [2.261, 3.598, 5.957], [1.693, 7.343, 9.368], [8.988, 4.465, 5.731], [0.485, 4.217, 10.846], [5.699, 4.093, 12.38], [3.87, 2.47, 23.349], [0.042, 8.116, 16.001], [2.581, 4.224, 23.719], [2.804, 5.965, 19.597], [1.205, 4.222, 22.249], [0.082, 9.473, 21.952], [7.862, 5.966, 21.758], [7.857, 9.468, 21.758], [3.76, 1.85, 18.23], [3.867, 9.47, 23.349], [5.421, 2.048, 15.931], [5.336, 5.972, 21.951], [5.021, 7.721, 23.77], [1.34, 4.256, 20.102], [2.609, 9.471, 21.766], [5.305, 7.94, 18.685], [3.795, 4.182, 19.622], [3.592, 5.877, 15.964], [1.747, 0.67, 20.078], [7.827, 7.719, 23.71], [1.347, 5.913, 18.067], [6.426, 2.071, 18.261], [1.204, 7.724, 22.251], [3.521, 4.029, 16.722], [2.576, 0.721, 23.72], [2.562, 9.329, 19.631], [1.319, 7.664, 20.005], [3.872, 5.97, 23.347], [6.675, 7.739, 20.158], [6.456, 4.222, 22.244], [3.982, 6.522, 17.885], [10.267, 7.723, 23.774], [5.023, 4.221, 23.771], [2.579, 7.724, 23.722], [9.265, 5.919, 17.86], [6.713, 6.52, 17.98], [9.115, 9.47, 23.342], [2.612, 5.974, 21.765], [0.085, 2.473, 21.953], [5.331, 9.473, 21.954], [3.874, 7.674, 20.1], [9.117, 2.472, 23.342], [2.453, 2.534, 19.61], [7.837, 2.519, 19.61], [5.018, 0.722, 23.773], [9.809, 1.252, 17.236], [7.825, 0.724, 23.706], [10.266, 0.722, 23.77], [1.921, 9.44, 15.725], [6.839, 0.7, 20.244], [7.828, 4.224, 23.719], [9.176, 4.389, 20.023], [6.448, 0.723, 22.241], [7.859, 2.48, 21.758], [8.0, 9.679, 19.5], [0.088, 5.974, 21.958], [10.27, 4.22, 23.773], [8.444, 1.815, 15.801], [1.202, 0.722, 22.249], [9.117, 5.97, 23.344], [2.35, 5.28, 14.432], [0.936, 0.753, 16.145], [6.451, 7.722, 22.241], [8.088, 4.736, 15.142], [10.445, 4.342, 18.523], [6.585, 9.483, 18.068], [2.739, 7.635, 15.299], [2.61, 2.469, 21.767], [0.158, 7.583, 18.14], [5.333, 2.473, 21.953], [7.952, 6.021, 19.6], [9.15, 7.913, 19.453], [4.151, 9.65, 18.504], [7.05, 3.015, 15.48], [1.116, 2.647, 17.975], [1.804, 6.92, 13.38], [4.619, 1.143, 14.164], [7.965, 7.724, 15.774], [4.532, 1.14, 12.204], [9.037, 3.025, 17.92], [9.185, 0.833, 19.201], [4.111, 4.186, 12.459], [6.499, 4.258, 16.875], [6.646, 4.284, 19.921], [7.652, 9.349, 12.442], [1.599, 9.046, 17.814], [2.646, 2.113, 16.358], [2.855, 2.318, 14.407], [2.408, 3.782, 13.13], [7.154, 6.036, 16.13], [5.067, 3.588, 18.162], [8.425, 1.337, 12.9], [6.248, 3.376, 13.775], [5.284, 0.561, 17.494]]}, "structure_after_r2SCAN": {"cell_angstrom": [10.5, 10.5, 29.0], "elements": "O O O O O O O O Si O Si O O O Si O Si O O Si O Si O O Si Si Si O O O Si O O O Si O Si O O O Si O O O O O O O O Si Si Si Si O Si O O O O Si O O Si O Si O Si O O O Si Si Hf O O Hf Hf O O O O Hf O O O O O Hf O Hf O O O O Hf O O Hf O Hf O Hf O O O O O O Hf O O O O Hf Hf Hf O Hf O O Hf O O O Hf O Hf O O O Hf Hf O O Hf O Hf O O O Hf O Hf O O Ta O Sc Sc O O O O O O O O O Sc O Sc Ta Sc O O Sc", "tags": "0010101011011011001010000001111001010101011010001010001011110011101010112121222212122121111211212112121222112222121121221121221221221121111212111111111111111111111111", "positions_angstrom": [[5.346, 7.885, 5.545], [6.791, 5.822, 5.946], [8.982, 9.833, 17.101], [0.037, 2.566, 6.761], [3.413, 0.277, 15.677], [3.437, 4.273, 8.18], [10.086, 3.217, 11.667], [1.665, 0.792, 5.793], [2.569, 8.218, 10.438], [8.814, 1.483, 10.153], [1.586, 2.216, 6.555], [6.149, 3.049, 11.248], [8.317, 7.085, 11.298], [2.336, 8.826, 7.291], [7.73, 0.418, 9.57], [1.766, 3.461, 10.109], [7.77, 0.373, 6.394], [4.191, 5.452, 5.921], [5.324, 6.559, 15.006], [1.474, 7.513, 7.768], [6.269, 0.654, 10.218], [8.383, 5.905, 6.215], [7.542, 0.557, 7.989], [5.347, 9.317, 7.741], [9.937, 8.491, 6.005], [5.214, 8.133, 8.856], [2.143, 9.734, 5.93], [0.196, 0.793, 11.952], [6.288, 5.647, 12.112], [3.94, 8.577, 9.708], [8.6, 8.668, 11.337], [5.153, 6.782, 7.941], [8.458, 3.424, 8.08], [1.426, 9.454, 13.484], [2.932, 2.97, 8.995], [1.835, 9.632, 10.802], [5.375, 6.476, 6.344], [7.273, 5.102, 9.882], [8.534, 5.994, 7.84], [2.747, 7.438, 11.829], [9.028, 3.075, 6.582], [6.285, 0.352, 14.155], [9.97, 4.89, 9.675], [8.937, 9.77, 6.095], [1.03, 5.266, 11.904], [9.098, 7.178, 5.468], [3.725, 9.862, 5.489], [1.899, 6.135, 6.988], [8.374, 9.452, 9.93], [8.52, 4.809, 8.951], [6.944, 6.376, 10.824], [2.922, 4.879, 6.749], [5.168, 9.394, 6.113], [10.449, 7.977, 7.46], [7.688, 10.638, 13.458], [0.84, 8.941, 5.226], [6.215, 7.602, 10.039], [10.153, 8.677, 11.856], [8.908, 10.144, 14.453], [0.809, 9.827, 12.03], [6.382, 10.398, 5.68], [2.355, 1.893, 7.941], [8.938, 9.067, 15.62], [4.173, 2.267, 9.703], [9.433, 1.749, 11.62], [8.192, 1.866, 5.886], [5.232, 1.759, 10.822], [2.261, 3.598, 5.957], [1.692, 7.346, 9.362], [8.988, 4.465, 5.731], [0.464, 4.275, 10.768], [5.704, 4.137, 12.367], [3.464, 2.79, 23.026], [-0.138, 8.281, 15.724], [2.175, 4.543, 23.396], [2.446, 6.271, 19.292], [0.798, 4.542, 21.926], [-0.324, 9.792, 21.63], [7.456, 6.285, 21.436], [7.45, 9.787, 21.435], [3.534, 2.15, 18.072], [3.46, 9.79, 23.027], [5.061, 2.238, 15.707], [4.929, 6.291, 21.628], [4.615, 8.04, 23.447], [0.945, 4.551, 19.79], [2.202, 9.79, 21.444], [4.953, 8.232, 18.371], [3.408, 4.494, 19.403], [3.481, 6.08, 15.674], [1.363, 0.982, 19.758], [7.42, 8.039, 23.388], [0.995, 6.238, 17.804], [6.302, 2.446, 17.729], [0.798, 8.043, 21.928], [3.223, 4.264, 16.516], [2.17, 1.04, 23.398], [2.237, 9.648, 19.348], [0.945, 8.001, 19.737], [3.466, 6.29, 23.024], [6.283, 8.056, 19.854], [6.049, 4.542, 21.921], [3.743, 6.7, 17.639], [9.861, 8.043, 23.451], [4.616, 4.541, 23.449], [2.172, 8.043, 23.4], [8.923, 6.239, 17.573], [6.441, 6.897, 17.678], [8.709, 9.79, 23.019], [2.206, 6.294, 21.443], [-0.322, 2.793, 21.63], [4.925, 9.792, 21.631], [3.505, 7.975, 19.781], [8.711, 2.791, 23.02], [2.094, 2.837, 19.305], [7.549, 2.838, 19.282], [4.612, 1.042, 23.451], [9.607, 1.475, 16.997], [7.419, 1.043, 23.384], [9.859, 1.041, 23.448], [1.746, 9.64, 15.52], [6.419, 1.049, 19.858], [7.422, 4.544, 23.397], [8.799, 4.671, 19.679], [6.042, 1.042, 21.919], [7.453, 2.799, 21.436], [7.64, 9.969, 19.215], [-0.319, 6.293, 21.635], [9.863, 4.54, 23.45], [8.184, 1.892, 15.646], [0.796, 1.042, 21.926], [8.71, 6.289, 23.022], [2.255, 5.438, 14.201], [0.751, 0.954, 15.946], [6.045, 8.042, 21.918], [7.905, 4.855, 15.144], [10.116, 4.656, 18.191], [6.302, 9.757, 17.742], [2.516, 7.783, 15.182], [2.204, 2.788, 21.444], [-0.19, 7.919, 17.908], [4.926, 2.792, 21.63], [7.614, 6.358, 19.292], [8.775, 8.177, 19.254], [3.864, 9.971, 18.29], [6.806, 3.188, 15.6], [0.802, 2.936, 17.668], [1.566, 7.051, 13.247], [4.466, 1.21, 14.001], [7.777, 7.968, 15.448], [4.416, 1.177, 12.064], [8.745, 3.303, 17.575], [8.842, 1.114, 18.925], [4.119, 4.286, 12.319], [6.027, 4.666, 16.654], [6.255, 4.545, 19.598], [7.629, 9.41, 12.386], [1.331, 9.288, 17.571], [2.471, 2.356, 16.082], [2.673, 2.444, 14.153], [2.375, 3.935, 12.894], [6.947, 6.299, 15.876], [4.728, 3.931, 17.994], [8.29, 1.474, 12.726], [6.162, 3.466, 13.796], [5.008, 0.837, 17.281]]}, "run_times": ["melt and quench of 2 cells with the learned potential PET-MAD, 64 runs (166 atoms): 2,144 to 5,477 s each on 4 vCPUs (AMD EPYC, Intel Xeon).", "r²SCAN relaxation, 127 runs (166 atoms): 121 to 1,001 s each on 16 vCPUs (AMD EPYC, Intel Xeon).", "HSE06 single point, 4 runs (166 atoms): 422 to 528 s each on 16 vCPUs (AMD EPYC)."]}